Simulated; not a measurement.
{"formula": "RbSH", "space_group": "P2_1/m", "property": "effective masses", "method": {"name": "r²SCAN+rVV10 without spin–orbit coupling or phonons, as the bare bands' conductivity masses, averaged over each edge's carriers at 300 K", "program": "The DFT code and BoltzTraP2 26.3.1", "known_error": "In our tests against HSE06 with spin–orbit coupling, r²SCAN's mean masses were 8% off for the electrons of 12 semiconductors and 13% off for the holes of nine, which were mostly too light."}, "notes": ["A carrier's mass is the harmonic mean over directions.", "The distance to the next band is the least at one k-point, among the states within 0.1 eV of the edge.", "The remaining notes are on the crystal's structure and ground state.", "A real form can lie above another if it is made at high pressure or temperature. DFT can also misrank two forms, as r²SCAN puts rutile above anatase, and hcp Co above bcc.", "The gap in r²SCAN+rVV10 is typically 20 to 30% too narrow, by our tests."], "structure": {"cell": {"a": 4.498, "b": 5.12, "c": 6.825, "beta": 102.24}, "sites": [["Rb", "2e", 0.2329, 0.25, 0.2619], ["H", "2e", 0.5278, 0.25, 0.8985], ["S", "2e", 0.2644, 0.25, 0.761]], "relaxed_in": "r²SCAN+rVV10", "starting_structure": "a calculated one from the Materials Project"}, "values": {"electron_mass_mₑ": 0.41, "electron_masses_by_direction_mₑ": {"at 15° from [101]": 0.49, "across that direction": 0.38}, "electron_density_of_states_mass_mₑ": 0.4, "effective_density_of_conduction_states_at_300_K_per_cm3": 6.4e+18, "conduction_bottom_at": "Γ", "distance_to_the_next_conduction_band_eV": 0.39, "hole_mass_mₑ": 2.0, "hole_masses_by_direction_mₑ": {"along b": 1.5, "at 2° from the normal to the bc plane": 2.0, "at 2° from c": 2.9}, "hole_density_of_states_mass_mₑ": 2.3, "effective_density_of_valence_states_at_300_K_per_cm3": 8.5e+19, "valence_top_at": "Γ", "distance_to_the_next_valence_band_eV": 0.01}, "ground_state": {"method": "r²SCAN+rVV10", "program": "dft", "energy_above_hull_meV_per_atom": 13, "magnetic_order": "none"}, "notes_on_the_results": {"notes": ["The remaining notes are on the crystal's structure and ground state.", "The crystal lies 13 meV per atom above another structure of this formula, one built by analogy with a form of CsHS, in space group I4/m."]}, "run_times": {"this_property": ["r²SCAN+rVV10 single point with band energies (6 atoms, 60 k-points, bands at 98 k-points): 12 s on 4 vCPUs (AMD EPYC).", "r²SCAN+rVV10 single point with band energies, 4 runs (6 atoms, 60 k-points): from 6 s (bands at 239 k-points) to 8 s (bands at 280 k-points) on 16 vCPUs (AMD EPYC), summing to 27 s.", "BoltzTraP2, band interpolation and Boltzmann transport (6 atoms, 6 bands, 593 irreducible k-points): 9 s on 4 vCPUs (Intel Xeon).", "Together these used 8.6 vCPU-minutes."]}}